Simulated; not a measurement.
{"formula": "Cr5Co6Ru", "space_group": "Cmmm", "property": "Mössbauer parameters", "of": {"nucleus": "99Ru"}, "method": {"name": "r²SCAN", "program": "dft", "known_error": "In our tests its isomer shifts missed 11 measured ones by 0.06 mm/s on average, of a range of 1.9."}, "notes": ["The parameters are for atoms at rest. Velocities are for the γ ray of 89.4 keV. The coupling is eQVzz, for the excited level's tabulated quadrupole moment Q of +231 mb (Stone, IAEA, INDC(NDS)-0833, 2021).", "The hyperfine field rests on the calculated magnetic order, leaves out its orbital and dipolar parts, which can be as large, and isn't given as a value. In our tests on two oxides, with parallel spins, it was 0.9 and 2.9 times the measured one.", "The isomer shift is against Ru metal, from the density at the nucleus by a straight line that is fitted to the measured shifts of 11 sites. Four of those are complex ions, which we calculated in salts of our own choice. We haven't compared this nucleus's calculated couplings with measured ones.", "The gradients are those of the magnetic state, whose order, uneven filling of the orbitals or slight distortion can give a site a gradient or an asymmetry that the structure's symmetry forbids.", "The remaining notes are on the crystal's structure and ground state.", "r²SCAN puts the magnetic metals Cr, Fe and Co too low in energy beside many of their compounds, so one that has been made can seem unstable, most of all where that element is among its competing phases.", "r²SCAN can give a metal moments that are too large, or that the real one lacks, and can choose the wrong order."], "caution": "The crystal's structure or ground state is in some doubt; see the notes after the results.", "values": {"sites": {"Ru": {"isomer_shift_mm_per_s": 0.08, "quadrupole_coupling_mm_per_s": 0.04, "Vzz_1e21_V_per_m2": 0.52, "asymmetry": 0.55, "Vzz_axis": "along b", "contact_hyperfine_field_T": null}}}, "structure": {"cell": {"a": 4.048, "b": 12.141, "c": 5.721}, "sites": [["Cr", "2a", 0, 0, 0], ["Cr", "4i", 0, 0.3323, 0], ["Cr", "4j", 0, 0.3306, 0.5], ["Co", "4l", 0, 0.5, 0.2483], ["Co", "8n", 0, 0.1666, 0.2477], ["Ru", "2d", 0, 0, 0.5]], "relaxed_in": "r²SCAN", "starting_structure": "a calculated one from the Alexandria database"}, "ground_state": {"method": "r²SCAN", "program": "dft", "energy_above_hull_meV_per_atom": 181, "magnetic_order": "ferromagnetic"}, "notes_on_the_results": {"notes": ["At Ru the calculation gives a contact hyperfine field of −58.6 T, counted as positive along the crystal's net spin moment.", "By Löwdin's projections, Ru's d orbitals hold 7.35 electrons, and dxy + dx²−y² − (dxz + dyz)/2 − dz² is +0.02, with z along the axis of Vzz. These counts move charge from anions to cations, so they compare only between sites with like neighbours, and to about 0.03 electron. A positive imbalance makes Vzz more positive, but uneven p orbitals, which aren't counted, often outweigh it.", "The remaining notes are on the crystal's structure and ground state.", "The crystal's relaxation moved far from the starting structure.", "The crystal's relaxation began in space group P2/m with 12 atoms in the primitive cell, and ended within 0.03 Å of the higher symmetry of space group Cmmm.", "The ground state leaves out spin–orbit coupling, which is strong on Ru, and can change or remove the moments, and with them the order and any gap."]}, "run_times": {"this_property": ["r²SCAN single point with electric field gradients, 2 runs (12 atoms, spin-polarised): 42 s (576 k-points) and 97 s (1,344 k-points) on 16 vCPUs.", "r²SCAN single point (12 atoms, 600 k-points, spin-polarised): 1.8 min on 16 vCPUs (Intel Xeon).", "Together these used 66 vCPU-minutes."]}}